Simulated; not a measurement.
{"formula": "BaCu2Sn", "space_group": "P6_3/mmc", "property": "electric field gradients and quadrupole couplings", "method": {"name": "r²SCAN", "program": "dft", "known_error": "In our tests on 74 crystals, 83 quadrupole couplings of various elements lay typically 10% from the measured ones, and within 25% four times in five, though small ones can be far off."}, "notes": ["The gradients are for atoms at rest. Vzz is the tensor's principal value of largest size. A coupling is the size of eQVzz/h, for the isotope's tabulated quadrupole moment Q (Stone, IAEA, INDC(NDS)-0833, 2021).", "Spin–orbit coupling is left out, which can move the gradients at and beside Sn. In our tests it moved some heavy elements' by next to nothing, and Bi's in Bi₂Se₃ by over half."], "caution": "Some of these results are doubtful; see the notes after them.", "structure": {"cell": {"a": 4.498, "c": 11.341}, "sites": [["Ba", "2c", "1/3", "2/3", 0.25], ["Cu", "4f", "1/3", "2/3", 0.5315], ["Sn", "2a", 0, 0, 0]], "relaxed_in": "r²SCAN", "starting_structure": "a calculated one from the Alexandria database"}, "values": {"sites": {"Ba": {"Vzz_1e21_V_per_m2": -10.9, "asymmetry": 0.0, "isotope": "137Ba", "quadrupole_coupling_size_MHz": 62.2, "highest_NQR_line_MHz": 31.1}, "Cu": {"Vzz_1e21_V_per_m2": 6.07, "asymmetry": 0.0, "Vzz_axis": "along c", "isotope": "63Cu", "quadrupole_coupling_size_MHz": 32.3, "highest_NQR_line_MHz": 16.1}, "Sn": {"Vzz_1e21_V_per_m2": null}}}, "ground_state": {"method": "r²SCAN", "program": "dft", "energy_above_hull_meV_per_atom": 138, "magnetic_order": "none"}, "notes_on_the_results": {"notes": ["In 10²¹ V/m², Vzz comes out as +1.37 (asymmetry 0.00) at Sn. That isn't given as a value, since it changes much with the k-points.", "By Löwdin's projections, Cu's d orbitals hold 9.78 electrons, and dxy + dx²−y² − (dxz + dyz)/2 − dz² is −0.04, with z along the axis of Vzz. These counts move charge from anions to cations, so they compare only between sites with like neighbours, and to about 0.03 electron. A positive imbalance makes Vzz more positive, but uneven p orbitals, which aren't counted, often outweigh it.", "At Ba, a coarser mesh of k-points may change the gradient by up to a quarter, or by 0.04 × 10²¹ V/m² where it is small."]}, "run_times": {"this_property": ["r²SCAN single point with electric field gradients (8 atoms, 2,592 k-points): 8 s on 16 vCPUs (AMD EPYC).", "r²SCAN single point with electric field gradients (8 atoms, 1,176 k-points): 37 s on 4 vCPUs (Intel Xeon).", "r²SCAN single point (8 atoms, 605 k-points): 35 s on 4 vCPUs (Intel Xeon).", "Together these used 6.9 vCPU-minutes."]}}